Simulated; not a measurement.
{"formula": "GaAlP2", "space_group": "I-42d", "property": "point defect", "of": {"defect": "interstitial Al"}, "method": {"name": "HSE06 supercell at one k-point, with the atoms held where r²SCAN left them after a search in PBEsol, and corrected for its size", "program": "VASP 6.6.1, with our DFT code for the band gap and the permittivities, and pydefect 0.10.1 for the correction", "known_error": "This sort of defect wasn't checked systematically, but donors' levels deeper than 0.1 eV were 0.3 eV from measured ones on average, and anion vacancies' 0.5 eV."}, "notes": ["Only its likeliest places were calculated, so a lower one may have been missed. Only the nearest neighbours are listed, so longer bonds may be left out.", "A shallow level's depth isn't the hybrid's own, since the model takes its mass and permittivity from the study in r²SCAN.", "Each charge's spin was chosen at a k-point that splits degenerate levels, and in PBEsol unless another came close there, so a higher one may be the true one.", "The remaining notes are on the crystal's structure and ground state.", "The gap in r²SCAN is typically 20 to 30% too narrow, by our tests."], "caution": "Some of these results are doubtful; see the notes after them.", "structure": {"cell": {"a": 5.465, "c": 10.935}, "sites": [["Ga", "4a", 0, 0, 0], ["Al", "4b", 0, 0, 0.5], ["P", "8d", 0.2496, 0.25, 0.125]], "relaxed_in": "r²SCAN", "starting_structure": "a calculated one from the Alexandria database"}, "values": {"host_band_gap_eV": 2.28, "stable_charges": [3, 1, 0], "transition_levels": [{"charges": "+3/+1", "above_valence_band_eV": 0.75, "below_conduction_band_eV": 1.53}, {"charges": "+1/0", "above_valence_band_eV": 2.24, "below_conduction_band_eV": 0.05, "kind": "shallow donor"}]}, "ground_state": {"method": "r²SCAN", "program": "our DFT code", "energy_above_hull_meV_per_atom": 4, "magnetic_order": "none"}, "notes_on_the_results": {"notes": ["Charges from +3 to −1 were calculated, in a supercell of 48 atoms whose images lie 10.2 Å apart. There, at one mean-value k-point, away from Γ, VASP relaxed 19 defect structures with PBEsol, and then, with r²SCAN, the best at each charge that the defect held. A relaxation stops, often at its first step in the second functional, once it is predicted to gain under 4 meV more in the first or 8 meV in the second, and that gain is counted. One that runs out of steps may have up to 50 meV left. The size correction (after Kumagai and Oba) uses a static permittivity of 10.4.", "VASP then ran HSE06 on four of the defect's structures and on the perfect cell, with the atoms held. Those are the states that were stable in r²SCAN or might become so, and the hybrid hasn't tested any other charge. The valence-band top is the perfect cell's highest level, moved by r²SCAN's step from its k-point to the true top, and the gap of 2.3 eV is HSE06's by our DFT code.", "As the Fermi level rises through the gap, the defect's charge goes from +3 to +1, then 0. (+3/+1) lies 0.75 eV above the valence-band top and 1.53 eV below the conduction-band bottom. It takes more than one electron at once (negative U), and there the charge +2 lies 0.14 eV higher. (+1/0) is shallow: no deeper state of its electron was found, and a hydrogen-like model with a calculated band mass of 0.36 free-electron masses binds it by roughly 0.046 eV. No negative state was found to be stable in the gap.", "Counting from the valence-band top, the study from r²SCAN's energies, in the same gap, has (+3/+1) at 0.72 eV; (+1/0) shallow, about 0.046 eV from the conduction-band bottom by a hydrogen-like model.", "At a charge of +3, it has 4 P at 2.35 Å. At a charge of +1, it has 4 P at 2.31 to 2.45 Å and 1 Ga at 2.55 Å, and one Ga atom has moved 2.4 Å away from it.", "In HSE06 some of the charge is in a band at a charge of 0, so that state is left out.", "At charges of +3 and +1, five of the structures began with this Al exchanged with a nearby Ga. Low-lying results were relaxed at neighbouring charges too. The promising ones were relaxed with r²SCAN too, and were to count only where they lay over 0.05 eV below the best other structure. In VASP's runs with r²SCAN, those led to a lower structure than the rest of the search did, by 0.82 eV at +1. At +1 this Al has taken the place of one Ga, and lies 0.17 Å from that site. So the defect is there really Al on Ga's site, with an interstitial Ga 2.55 Å away. At +1 that Ga has 1 Ga at 2.55 Å, 3 Al at 2.55 Å and 6 P at 2.67 to 2.82 Å. No barrier between the forms was calculated, so a higher one may persist, with other levels. With a shallow or a trapped carrier, the defect keeps the form that it has at the charge which binds that carrier. Not every stable charge has that form, and a level between two forms holds only in equilibrium, since the atoms have to change places. Once this Al has the site of one Ga, and that atom lies about 4.3 Å away or more, the two are taken as separate defects, and aren't counted here. Those may together cost less.", "These further numbers aren't settled. A state at a charge of 0 isn't counted, since some of the charge is in a band. If it is counted, then by HSE06's own states, at +3, +2, +1 and 0, (+1/0) lies 0.03 eV below the conduction-band bottom. The energy of so spread an electron depends on the cell. At its one k-point, the perfect crystal's lowest empty level lies 0.30 eV above the conduction-band bottom, and the electron gains up to 0.13 eV by exchange with itself.", "Another form of this crystal is 1 meV per atom lower, so this one may be unstable to a distortion that this supercell can't hold."]}, "run_times": {"this_property": ["Our DFT code, r²SCAN single point (8 atoms, 75 k-points): 6 s on 4 vCPUs (AMD EPYC).", "Our DFT code, HSE06 single point with band energies (8 atoms, 75 k-points, bands at 3 k-points): 28 s on 16 vCPUs (AMD EPYC).", "Our DFT code, r²SCAN single point with band energies (8 atoms, 147 k-points, bands at 4 k-points): 9 s on 4 vCPUs (AMD EPYC).", "Our DFT code, r²SCAN DFPT Γ-point phonons, permittivity and Born charges with their ground state (8 atoms, 5×5×5 k-mesh, further k-points of its own for the field's response): 27 s on 16 vCPUs (AMD EPYC).", "pydefect, finite-size charge corrections, 24 runs: 2 to 4 s each on 4 vCPUs, summing to 58 s.", "Its runs, timed or not, include those on the perfect crystal, and the semilocal search for the defect's structures."]}}